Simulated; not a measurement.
{"formula": "CuIn5Se4S4", "space_group": "P-42m", "property": "quasiparticle band gap", "method": {"name": "G₀W₀ from r²SCAN with the DFT code's correction for the incomplete basis, without phonons or spin–orbit coupling, but for the values that name the coupling", "program": "The DFT code, with the basis correction from", "known_error": "In our tests on 40 compounds of Cu, G₀W₀ from r²SCAN with the basis correction and the self-energy's diagonal alone missed 26 measured band gaps by 0.3 eV on average (by 14% in the median) and by 0.8 at worst, and was too wide in 6 and too narrow in 20. It lay from 0.19 eV below to 0.78 eV above the 14 measured optical gaps, which excitons can lower, and differed from them by 7% in the median. Spin–orbit coupling was included in those tests."}, "notes": ["For the gap with spin–orbit coupling, each band edge is moved as the coupling moves it in r²SCAN."], "structure": {"cell": {"a": 5.673, "c": 11.212}, "sites": [["Cu", "1a", 0, 0, 0], ["In", "1b", 0.5, 0.5, 0.5], ["In", "4m", 0, 0.5, 0.2256], ["Se", "4n", 0.2243, 0.2243, 0.3782], ["S", "4n", 0.2512, 0.2512, 0.8993]], "relaxed_in": "r²SCAN+rVV10", "starting_structure": "a calculated one, made by putting other elements into a structure from the Materials Project or the Crystallography Open Database and relaxing it with the learned potential PET-OMat"}, "values": {"band_gap_eV": 1.29, "gap_type": "direct", "valence_top_at": "Γ", "conduction_bottom_at": "Γ", "least_direct_gap_eV": 1.29, "numerical_error_eV": 0.26, "quasiparticle_weight_at_valence_top": 0.66, "quasiparticle_weight_at_conduction_bottom": 0.76, "gap_between_the_same_states_in_r²SCAN_eV": 0.62, "gap_between_the_same_states_with_bare_exchange_eV": 9.1, "band_gap_with_spin_orbit_eV": 1.28, "least_direct_gap_with_spin_orbit_eV": 1.28}, "measured": ["Measured on CuIn5S4Se4 (phase not stated): band gap 1.3 eV (film, spray-pyrolysed)."], "ground_state": {"method": "r²SCAN+rVV10", "program": "dft", "energy_above_hull_meV_per_atom": 32, "band_gap_eV": 0.6, "magnetic_order": "none"}, "notes_on_the_results": {"notes": ["G₀W₀ starts from r²SCAN without rVV10, whose gap on this structure is 0.62 eV.", "On 32 k-points, with the screening and the empty bands cut off at 100 eV, G₀W₀'s gap is an unconverged 0.88 eV between the final edge states. Extrapolating the mesh, from 18 and 32 points, changes that by +0.07 eV. The DFT code's own correction for the incomplete basis, taken from two further runs on that finer mesh, one without it and one with it and with the program's own choice of bands and screening cutoff, changes it by +0.34 eV. The numerical error is about ±0.26 eV, mostly from the basis. The basis's share of that error isn't measured for this crystal, but is taken as 40% of the correction, and at least 0.25 eV.", "The compact d levels of Cu converge very slowly with the basis in GW, so where they form a band edge, the gap rests on the DFT code's correction for that basis, and may be off by a few tenths of an eV.", "Spin–orbit coupling changes r²SCAN's gap by under 0.02 eV.", "As is usual, this G₀W₀ takes only the self-energy's diagonal, and linearises the quasiparticle equation. The weights Z are from the runs without the basis correction.", "The DFT code gives the quasiparticle levels and their correction for the basis, and our own scripts extrapolate them in k-points and interpolate them onto a denser mesh of k-points."]}, "run_times": {"this_property": ["G₀W₀@r²SCAN quasiparticle energies with their ground state, 2 runs (14 atoms, 905 bands, 100 eV screening cutoff): 31 s (18 k-points) and 96 s (32 k-points) on 16 vCPUs (Intel Xeon).", "r²SCAN+rVV10 single point with band energies (14 atoms, 64 k-points, bands at 8 k-points): 25 s on 4 vCPUs (Intel Xeon).", "G₀W₀@r²SCAN quasiparticle energies without the basis correction, with their ground state (14 atoms, 32 k-points, 905 bands, 100 eV screening cutoff): 2.7 min on 4 vCPUs (Intel Xeon).", "G₀W₀@r²SCAN quasiparticle energies with the basis correction, with their ground state (14 atoms, 32 k-points, 539 bands, 100 eV screening cutoff): 2.1 min on 4 vCPUs (Intel Xeon).", "r²SCAN single point, 2 runs (14 atoms): 17 s (32 k-points) and 30 s (100 k-points) on 4 vCPUs (AMD EPYC).", "r²SCAN single point with band energies (14 atoms, 64 k-points, bands at 58 k-points): 21 s on 16 vCPUs (AMD EPYC).", "r²SCAN single point with band energies (14 atoms, 64 k-points, bands at 10 k-points): 28 s on 4 vCPUs (AMD EPYC).", "r²SCAN+SOC single point with band energies (14 atoms, 75 k-points, with a search for the band edges over many further k-points): 37 s on 16 vCPUs (Intel Xeon).", "Together these used 75 vCPU-minutes."]}}